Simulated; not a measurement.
{"formula": "Mg2SnSiP4", "space_group": "I-4", "property": "piezoelectric response", "method": {"name": "r²SCAN, from the Berry phases and stresses of strained cells, the Born charges and the vibrations at Γ, at 0 K", "program": "dft", "known_error": "In our tests of r²SCAN on three crystals like wurtzite, d₃₃ was 2 to 20% from the measured one, and a soft crystal's coefficients, or those whose electrons' and atoms' parts largely cancel, can be much further off."}, "notes": ["The coefficients are the independent ones of one domain, in Voigt's notation, with x along a and y in the plane of a and b. e is for a held strain, and d for a free crystal.", "The values leave out spin–orbit coupling.", "The remaining notes are on the crystal's structure and ground state.", "The gap in r²SCAN is typically 20 to 30% too narrow, by our tests."], "caution": "Some of these results are doubtful; see the notes after them.", "values": {"largest_longitudinal_e_C_per_m2": 0.19, "largest_longitudinal_d_pC_per_N": 2.1, "largest_shear_d_pC_per_N": 4.8, "size_of_hydrostatic_d_pC_per_N": 0.0, "largest_longitudinal_g_mV_m_per_N": 22.9, "largest_thickness_coupling_k2_percent": 0.3, "largest_shear_thickness_coupling_k2_percent": 0.7, "largest_clamped_film_e31f_C_per_m2": 0.19, "largest_harvesting_figure_GPa": 0.4, "e_C_per_m2": {"e14": -0.15, "e15": 0.05, "e31": 0.0, "e36": -0.19}, "d_pC_per_N": {"d14": -3.1, "d15": 1.1, "d31": -0.2, "d36": -4.8}, "elastic_constants_GPa": {"C11": 106, "C12": 51.2, "C13": 58.0, "C33": 88.3, "C44": 47.5, "C66": 40.5, "C16": -1.0}}, "structure": {"cell": {"a": 5.801, "c": 10.884}, "sites": [["Mg", "2a", 0, 0, 0], ["Mg", "2c", 0, 0.5, 0.25], ["Sn", "2b", 0, 0, 0.5], ["Si", "2d", 0, 0.5, 0.75], ["P", "8g", 0.2286, 0.2731, 0.866]], "relaxed_in": "r²SCAN", "starting_structure": "a calculated one from the Open Quantum Materials Database"}, "ground_state": {"method": "r²SCAN", "program": "dft", "energy_above_hull_meV_per_atom": 4, "magnetic_order": "none"}, "notes_on_the_results": {"notes": ["The longitudinal e is largest in size along (x, y, z) = (0.52, 0.63, 0.58), at −0.19 C/m². Of that, +0.60 comes from the electrons with the atoms held, and −0.79 from the atoms' shifts.", "A plate's most nearly longitudinal thickness vibration has a coupling k² of up to 0.3%, with the plate's normal along (x, y, z) = (0.51, 0.64, 0.57). Along it, the static permittivity with the cell held is 10.5, and the stiffness against stretching is 131 GPa. A shear thickness vibration's k² is up to 0.7%, with the normal along (x, y, z) = (−0.06, 0.72, 0.69).", "In a film that its substrate holds in the plane, the transverse coefficient e₃₁,f, which is the charge on its faces for a stretch in the plane, is up to 0.19 C/m² in size, with the film's normal along c. The harvesting figure e₃₁,f²/ε is up to 0.4 GPa, with the normal along c, where the film's relative permittivity is 10.9.", "In size, the largest longitudinal d is 2.1 pC/N, along (x, y, z) = (0.53, 0.62, 0.58). The largest voltage coefficient g of a plate with electrodes on its faces, which is d over the free crystal's permittivity, both along its normal, is 22.9 mV m/N, along (x, y, z) = (0.53, 0.63, 0.57). The largest shear coefficient of any cut is 4.8 pC/N in size, with the field along c, and the shear in the plane normal to the field. The crystal isn't polar, so an equal pressure on all sides gives no polarisation.", "The electrons' and the atoms' parts largely cancel, so e and the figures that follow from it are rough."]}, "run_times": {"this_property": ["r²SCAN DFPT Γ-point phonons, permittivity and Born charges with their ground state (8 atoms, 75 k-points, 144-point k-mesh for the field's response in a reduced basis): 2.0 min on 16 vCPUs (AMD EPYC).", "r²SCAN single point with Berry-phase polarisation, 4 runs (8 atoms, 6×6×6 k-mesh): 19 to 29 s each on 4 vCPUs (AMD EPYC), summing to 98 s.", "r²SCAN single point with Berry-phase polarisation (8 atoms, 6×6×6 k-mesh): 10 s on 16 vCPUs (AMD EPYC).", "Together these used 42 vCPU-minutes."]}}